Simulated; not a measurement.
{"formula": "RaWF6", "space_group": "C2/m", "property": "orbital make-up of the electronic states", "method": {"name": "r²SCAN+U (U = 3 eV on W), with Löwdin's projections of the states", "program": "our DFT code", "known_error": "In our tests on eleven compounds of Cr to Ni, VASP's U, which acts on other orbitals than our DFT code's, gave the d states 1 to 9 points more of the valence edge, in one made the lowest empty state another band's, and moved the d states' centre up by up to 0.4 eV and the anion's p down by up to 0.6 in the five where those were compared, while another choice of orbitals often changes a share by 10 to 60% of itself."}, "notes": ["Our DFT code projects the states on free atoms' orbitals, made orthogonal by Löwdin's method, and our own script averages over energy, so counts and shares are approximate.", "A shell's centre is the mean energy of the middle 80% of its filled states, over all its element's atoms, and its marks are the means around their 10% and 90% points. Its count includes its share of the bonds, so a formally empty shell has one too.", "What a shell has below the lowest energy that is counted, as in the 2s bands of N, O and F, is left out, so its count can be short.", "Energies are from the valence-band top, and states are counted down to −12 eV. A shell may have gaps between its marks, so its centre is a mean and needn't be a level. Weight in a distant band can pull a mark far out, and the centre too.", "The U lowers the filled states of the shell that it acts on and raises the empty ones, so these figures depend on its size.", "The shares of the highest filled and the lowest empty state are means over any states that are degenerate with them. Those within 0.3 eV can differ, since a flatter band nearby can outweigh that state.", "The rest of the states lies in shells that aren't named, such as most elements' outer s, or in no orbital, as between the atoms. Most metals' empty p shells aren't projected on, so their neighbours' counts and shares take in part of that weight.", "The empty d shell of Ra is projected on for the shares, and not for the counts.", "The d shell of Ra is wide enough to take in part of the neighbours' states, so its weight in the filled states can be too high.", "These states are calculated without spin–orbit coupling, which would split W 5d.", "The remaining notes are on the crystal's structure and ground state.", "Rough estimates, from structures that learned potentials relaxed, put some other structures of this formula higher, and DFT didn't calculate them.", "Nearly all the compounds of Ra from which the hull is built are copies of like elements' compounds, so a missing competing phase is likelier than usual.", "The gap in r²SCAN+U may be too narrow, but a U on Mo or W can also open a gap in a crystal that is really a metal.", "The magnetic orders were compared without spin–orbit coupling, which is strong on W, and can change which is lowest.", "r²SCAN+U can choose the wrong magnetic order, or give one to a crystal that really has none.", "With a U, an order of the d orbitals can distort a crystal far more than it really does."], "caution": "The crystal's structure or ground state is in some doubt; see the notes after the results.", "structure": {"cell": {"a": 6.851, "b": 7.748, "c": 4.894, "beta": 101.12}, "sites": [["Ra", "2a", 0, 0, 0], ["W", "2d", 0, 0.5, 0.5], ["F", "4i", 0.2164, 0, 0.5663], ["F", "8j", 0.1045, 0.3256, 0.7786]], "relaxed_in": "r²SCAN+U (U = 3 eV on W)", "starting_structure": "a guess, made by putting other elements into another crystal's structure, with its cell estimated from like compounds, by learned potentials and a fit to DFT's volumes"}, "values": {"filled_shells": {"W 5d": {"electrons_per_atom": 3.3, "centre_eV": -3.9, "lower_mark_eV": -6.8, "upper_mark_eV": 0.0}, "F 2p": {"electrons_per_atom": 5.6, "centre_eV": -4.84, "lower_mark_eV": -6.6, "upper_mark_eV": -3.7}}, "shares_within_0.3_eV_of_the_valence_band_top_percent": {"W 5d": 64, "F 2p": 33, "Ra 6d": 1, "the rest": 2}, "shares_within_0.3_eV_of_the_conduction_band_bottom_percent": {"W 5d": 79, "F 2p": 18, "Ra 6d": 1, "the rest": 3}, "shares_of_the_highest_filled_state_percent": {"W 5d": 64, "F 2p": 33, "Ra 6d": 1, "the rest": 2}, "shares_of_the_lowest_empty_state_percent": {"W 5d": 80, "F 2p": 17, "Ra 6d": 2, "the rest": 2}, "other_spins_edge_below_the_valence_band_top_eV": 3.23, "other_spins_edge_above_the_conduction_band_bottom_eV": 1.0, "top_and_bottom_have_opposite_spins": false}, "ground_state": {"method": "r²SCAN+U", "program": "our DFT code", "energy_above_hull_meV_per_atom": 0, "magnetic_order": "ferromagnetic", "kind_of_order_is_decided_in_this_method": false}, "notes_on_the_results": {"notes": ["The remaining notes are on the crystal's structure and ground state.", "The crystal's relaxation began in space group R-3m with 8 atoms in the primitive cell, and didn't keep that symmetry.", "The magnetic order is undecided, since the lowest states are too close to rank with confidence.", "The electrons with a U may settle in several states, and this is the lowest that a search found in this cell."]}, "run_times": {"this_property": ["Our DFT code, r²SCAN+U single point with density of states, 2 runs (8 atoms, 5×5×5 k-mesh, 1,452-point k-mesh for the density of states, spin-polarised): 26 to 38 s each on 16 vCPUs.", "Of these, the runs added for the analysis of the shells (methods run: r²SCAN+U) used 10 vCPU-minutes.", "Of these, the runs added for the analysis of the band edges (methods run: r²SCAN+U) used 6.9 vCPU-minutes.", "A calculation may also rest on runs that weren't added for it."]}}